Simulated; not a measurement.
{"property": "binding energies and charge levels of a defect pair", "host": "rutile GeO₂", "formula": "GeO2", "space_group": "P4_2/mnm", "defect": "F on a site of O next to Si on a site of Ge", "symbol": "F_O–Si_Ge", "method": "The defects' values and the gaps are calculated by DFT, and not measured. The main ones are the hybrid HSE06's, with PBE0's and r²SCAN's beside them where those were obtained. The program is the DFT code, a plane-wave PAW code, at 420 eV, with one mean-value k-point in each supercell. In every functional the cell is held at r²SCAN's lattice, and the host's sites and the distances between them are r²SCAN's. At each charge r²SCAN relaxed many starts in the small cell (sites, bonds made or broken, spins and random moves), and the best of those in the main cell. HSE06 then relaxed the best few at the charges that might be stable, with further starts where a carrier might settle on one atom. PBE0, whose gap is wider, relaxed HSE06's lowest states again. Charged cells have Kumagai and Oba's correction (Phys. Rev. B 89, 195205), by our own code, with the static permittivity. Band edges are the perfect crystal's in the same functional, a hybrid's from a coarse mesh plus r²SCAN's change to a fine one, and they aren't shifted to the measured gap. As a check of the size, r²SCAN's lowest structures were relaxed again in the large cell. There is no spin–orbit coupling, dispersion term or vibrational energy. Each run's spin is collinear and fixed. Open shells with no net spin were tried only on dangling bonds in a covalent crystal, or where some moments had turned over by themselves. Holes on separate anions were mostly tried only with parallel spins, so their net spin is undecided.", "known_error": "Against 60 measured levels of pairs, most of them in Si and none a deep one in an oxide, this method's HSE06 missed by 0.09 eV on average and by at most 0.42, so close levels or spins may be in the wrong order, and 14 of the 60 came out metastable or at or beyond a band's edge. Against 18 measured binding energies HSE06 missed by 0.21 eV on average and by at most 0.74, nearly always binding too strongly. Other functionals' values weren't checked against measurements. Levels in wide-gap oxides and nitrides are probably less sure, since they move with the share of exact exchange. The large cell moved about 95% of r²SCAN's levels and bindings by 0.09 eV or less, though it tends to move a layered host's further. Searching 61 defects again, with three times the random moves, found a lower state in HSE06 for 5 of them, by 0.2 to 0.5 eV, and at 7 of 183 stable charges.", "definitions": "The two parts are nearest neighbours of their kinds of site, and an interstitial lies beside its partner or on an atom beside it. A binding energy is the separate parts' energy less the pair's, so it's positive where they attract. At a fixed charge the parts share it in the cheapest way that their counted states allow, which may leave a hole (h⁺) or an electron (e⁻) to the crystal. At a given Fermi level each has its own stable charge, and electrons come and go at that level. A neutral defect is the lowest of its neutral state and its charged ones with their carriers given to the crystal, at the band's edge or self-trapped. Each charge has the lowest sites, shape and spin that were found for it, so a level may join states on unlike sites. Levels are thermodynamic. Stable charges, structures and unlabelled values are HSE06's. A level at or just beyond an edge is of a localised state, and may lie inside the real gap, above all where HSE06's is too narrow. Another functional's values are for the same charges, from its own valence band, and may lie outside its own gap. They're left out where no such state was obtained in it, or its lowest isn't counted. A state isn't counted if a carrier has over 30% of its weight spread on the far half of the atoms, so shallow, hydrogen-like levels are missing, and such a donor or acceptor shows as charged across the gap. Nor is one in which the host breaks down at an extreme charge, by joining its anions with more holes than the parts bring or by further atoms leaving their sites, though most that have a milder charge's shape do count, as do most pairs with v_O at +2. Such states weren't searched in full. A state's energy is its cell's less the perfect cell's, with its electrons exchanged at the valence band's top and no reservoir for its atoms. Its nearest atoms are in Å from its middle. An atom's moment is the spin in its share of the cell, which can be a neighbour's dangling bond's. A small v is a vacancy.", "notes_with_values_in_HSE06_unless_they_name_another_method": [], "band_gap_eV": {"HSE06": 3.74, "PBE0": 4.47, "r2SCAN": 2.52}, "binding_energies": {"at_fixed_charge": [{"reaction": "F_O(+1) + Si_Ge(0) → F_O–Si_Ge(+1)", "binding_eV": {"HSE06": 0.12, "PBE0": 0.12, "r2SCAN": 0.11, "r2SCAN_in_the_large_cell": 0.12}}], "by_fermi_level_in_HSE06": [{"fermi_level": "the valence band's top", "reaction": "F_O(+1) + Si_Ge(0) → F_O–Si_Ge(+1)", "binding_eV": {"HSE06": 0.12}}, {"fermi_level": "mid-gap", "reaction": "F_O(+1) + Si_Ge(0) → F_O–Si_Ge(+1)", "binding_eV": {"HSE06": 0.12}}, {"fermi_level": "the conduction band's bottom", "reaction": "F_O(+1) + Si_Ge(0) → F_O–Si_Ge(+1)", "binding_eV": {"HSE06": 0.12}}], "between_neutral_defects_in_HSE06": {"binding_eV": {"HSE06": 0.12}, "with_their_carriers_in_the_crystal": ["F_O–Si_Ge(+1)", "F_O(+1)"]}, "further_apart_in_r2SCAN": {"charge": 1, "about": "Some pairings beyond nearest neighbours, on the nearest pair's kinds of site, each relaxed once at its spin, with no search. A negative energy means that it's bound more strongly.", "pairings": [{"sites_apart_Å": 3.35, "energy_above_the_nearest_pair_eV": {"r2SCAN": 0.1}}, {"sites_apart_Å": 3.45, "energy_above_the_nearest_pair_eV": {"r2SCAN": 0.17}}, {"sites_apart_Å": 3.93, "energy_above_the_nearest_pair_eV": {"r2SCAN": 0.12}}, {"sites_apart_Å": 4.33, "energy_above_the_nearest_pair_eV": {"r2SCAN": 0.11}}, {"sites_apart_Å": 4.41, "energy_above_the_nearest_pair_eV": {"r2SCAN": 0.13}}]}}, "stable_charges_in_HSE06": [1], "charge_transition_levels": [], "parts_alone": {"F_O": {"stable_charges_in_HSE06": [1], "charge_transition_levels": []}, "Si_Ge": {"stable_charges_in_HSE06": [0], "charge_transition_levels": []}}, "states": [{"method": "HSE06", "charge": 1, "stable_for_fermi_levels_eV": [0.0, 3.74], "net_spin_μB": 0, "structure": "One Si lies on a 6-fold site of Ge, with 5 O at 1.70 to 1.77 Å and 1 F at 2.11 Å. One F lies on a 3-fold site of O, with 2 Ge at 2.01 Å, 1 Si at 2.11 Å and 5 O at 2.41 to 2.59 Å. Those two atoms are 2.11 Å apart.", "energy_eV": {"HSE06": 3413.22}, "of_which_Kumagai_Oba_correction_eV": 0.078, "nearest_atoms": ["Si -0.75 -0.74 0.00", "F 0.75 0.74 0.00", "O -1.95 -1.95 0.00", "O -1.41 0.22 -1.33", "O -1.41 0.22 1.33", "O 0.22 -1.41 1.33", "O 0.22 -1.41 -1.33", "Ge 1.69 1.69 1.50", "Ge 1.69 1.69 -1.50", "O 2.45 2.45 0.00"], "next_state_found": {"method": "HSE06", "higher_by_eV": {"HSE06": 0.08}, "net_spin_μB": 0, "structure": "One F lies on a 3-fold site of O, with 1 Si at 1.87 Å, 2 Ge at 2.07 to 2.15 Å and 6 O at 2.31 to 2.67 Å. One Si lies on a 6-fold site of Ge, with 5 O at 1.72 to 1.82 Å and 1 F at 1.87 Å. Those two atoms are 1.87 Å apart."}}], "search": {"charges_tried": [-1, 0, 1], "r2SCAN_relaxations_in_the_small_cell": 146, "r2SCAN_relaxations_in_the_main_cell": 4, "HSE06_relaxations": 2}, "host_crystal": {"lattice": "relaxed in r²SCAN", "primitive_cell_Å": ["0.0000 0.0000 2.8698", "4.4105 0.0000 0.0000", "0.0000 4.4105 0.0000"], "atoms_Å": ["Ge 0.0000 0.0000 0.0000", "Ge 2.2052 2.2052 1.4349", "O 1.3496 1.3496 0.0000", "O 3.0609 3.0609 0.0000", "O 0.8556 3.5549 1.4349", "O 3.5549 0.8556 1.4349"], "static_permittivity_in_r2SCAN_xx_yy_zz": [14.1, 14.1, 10.4], "supercells": {"small": {"atoms": 84, "nearest_image_Å": 9.7}, "main": {"atoms": 144, "nearest_image_Å": 12.3, "matrix": [[3, 0, 2], [-3, 2, 0], [-3, 0, 2]], "k_point": [0.23, -0.23, 0.25]}, "large": {"atoms": 360, "nearest_image_Å": 16.4}}}, "run_times": ["search of many r²SCAN relaxations, four at a time, in the small cell, 6 runs (84 atoms): 692 to 1,235 s each on 16 vCPUs (AMD EPYC).", "r²SCAN relaxation, in the main cell, 10 runs: 38 to 94 s each on 8 vCPUs (AMD EPYC, Intel Xeon).", "HSE06 band edges, in the primitive cell (6 atoms): 9 s on 32 vCPUs (AMD EPYC).", "r²SCAN band edges, in the primitive cell, 2 runs (6 atoms): 5 to 11 s each on 32 vCPUs (AMD EPYC).", "HSE06 relaxation, in the main cell, 3 runs: 5 to 6 s each on one H100.", "r²SCAN relaxation, in the large cell, 2 runs: 5 to 7 s each on one H100.", "PBE0 relaxation, in the main cell, 2 runs: 5 to 6 s each on one H100.", "PBE0 band edges, in the primitive cell (6 atoms): 12 s on 32 vCPUs (AMD EPYC)."]}